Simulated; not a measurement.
{"formula": "Fr2HoAgBr6", "space_group": "Fm-3m", "property": "relaxed structure and formation energy", "method": {"name": "r²SCAN+rVV10", "program": "our DFT code", "known_error": "On compounds with a large volume per atom in our tests, it missed measured formation enthalpies by 0.06 eV per atom and volumes by 1.7% on average."}, "notes": ["DFT took every step of the relaxation. No distortion of lower symmetry was looked for, except any that an order of spins or orbitals brings, so the crystal may be unstable against one.", "The values with spin–orbit coupling rest on a further run, with no atom moved. All the others leave it out.", "The hull is built from a list of measured and predicted phases of these elements, in the same method. Most of those were relaxed by a learned potential and then loosely by DFT, which in a few left the potential's cell as it was.", "Our list of phases has no other structure of this formula, so none was compared.", "Nearly all the compounds of Fr from which the hull is built are copies of like elements' compounds, so a missing competing phase is likelier than usual.", "Ho is calculated as trivalent, with its 4f electrons held in the core, so their moment and levels are left out. Its PAW file is pslibrary's, regenerated with an added f projector that was set by agreement with VASP.", "Holding 4f in the core leaves false steps in formation energy from one lanthanide to the next. The energy above the hull mostly cancels these steps. A frozen 4f shell overstates the lanthanides' contraction. In our r²SCAN tests against measured cells, insulators' volumes were typically 2% too large with Pr or Nd and 1 to 2% too small with Dy to Tm, against 0.5% too large with Y, La or Lu.", "Francium has no stable isotope, so this crystal is radioactive.", "r²SCAN+rVV10 puts Cu's and Ag's filled d levels too high, so such a compound's gap is typically 1 to 2 eV too narrow, and can close.", "Its values with spin–orbit coupling are our DFT code's without it, plus the changes that VASP finds in r²SCAN, since our DFT code can't add it with our PAW files that hold 4f electrons in the core."], "structure": {"cell": {"a": 11.163}, "sites": [["Fr", "8c", 0.25, 0.25, 0.25], ["Ag", "4a", 0, 0, 0], ["Ho", "4b", 0.5, 0.5, 0.5], ["Br", "24e", 0.253, 0, 0]], "relaxed_in": "r²SCAN+rVV10", "before_relaxation": {"source": "a guess, made by putting other elements into another crystal's structure, with its cell estimated from like compounds, by learned potentials and a fit to DFT's volumes", "space_group": "Fm-3m", "cell": {"a": 11.394}, "sites": [["Fr", "8c", 0.25, 0.25, 0.25], ["Ag", "4a", 0, 0, 0], ["Ho", "4b", 0.5, 0.5, 0.5], ["Br", "24e", 0.2546, 0, 0]]}}, "values": {"formation_energy_eV_per_atom": -1.807, "energy_above_hull_meV_per_atom": 0, "band_gap_eV": 3.74, "gap_is_direct": false, "least_direct_gap_eV": 4.29, "density_g_per_cm3": 5.72, "volume_Å3_per_atom": 34.78, "magnetic_order_without_4f_moments": "none", "formation_energy_with_spin_orbit_eV_per_atom": -1.8, "band_gap_with_spin_orbit_eV": 3.64, "least_direct_gap_with_spin_orbit_eV": 4.21, "dimensions_of_bonding": 3, "is_polar": false, "nearest_neighbours_Å": {"Ho–Br": 2.76, "Ag–Br": 2.82, "Fr–Br": 3.95}, "neighbours": {"Fr": "12 Br at 3.95 Å [FrBr₁₂ cuboctahedron]", "Ag": "6 Br at 2.82 Å [AgBr₆ octahedron]", "Ho": "6 Br at 2.76 Å [HoBr₆ octahedron]", "Br": "1 Ho at 2.76 Å, 1 Ag at 2.82 Å and 4 Fr at 3.95 Å"}, "lowest_mixture_of_other_formulas": [{"formula": "Fr3Ho2Br9", "space_group": "R-3c", "share_of_atoms": 0.467, "formation_energy_eV_per_atom": -2.153, "structure_is_by_analogy": true}, {"formula": "Fr3HoBr6", "space_group": "C2/c", "share_of_atoms": 0.333, "formation_energy_eV_per_atom": -2.111, "structure_is_by_analogy": true}, {"formula": "AgBr", "space_group": "Fm-3m", "share_of_atoms": 0.2, "formation_energy_eV_per_atom": -0.436, "structure_is_from": "the Materials Project"}], "energy_above_that_mixture_meV_per_atom": -12}, "notes_on_the_results": {"notes": ["Through its 6 Br, Ag shares corners with 6 Ho. Through its 6 Br, Ho shares corners with 6 Ag. That count leaves out Fr.", "The formation energy is relative to bcc Fr (a calculated form, as the solid has never been made), fcc Ag, hcp Ho (taken without spin, though weak 5d moments would lower that metal by about 20 meV per atom in r²SCAN with 4f frozen) and solid Br₂.", "The relaxed crystal is itself among the listed phases, one built by analogy with a form of Cs₂AgCeBr₆.", "No moments survive from a start with parallel spins.", "The band gap is indirect, from L to Γ. The least direct gap lies at a point near k = (0.11, 0, 0). Here k is in the reciprocal axes of the conventional cell.", "In VASP's r²SCAN, the gap with spin–orbit coupling is 3.68 eV, against 3.78 eV without it."]}, "run_times": {"relaxation_and_ground_state": ["Our DFT code, r²SCAN+rVV10 single point, 2 runs (10 atoms): 28 s (5×5×5 k-mesh) and 57 s (3×3×3 k-mesh, spin-polarised) on 4 vCPUs (Intel Xeon).", "Our DFT code, r²SCAN+rVV10 relaxation (10 atoms, 3×3×3 k-mesh, 6 steps): 97 s on 4 vCPUs (Intel Xeon).", "Our DFT code, r²SCAN+rVV10 single point with band energies, 3 runs (10 atoms, 3×3×3 k-mesh): from 27 s (bands at 5 k-points) to 32 s (bands at 21 k-points) on 4 vCPUs (Intel Xeon), summing to 86 s."]}}